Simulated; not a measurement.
{"formula": "Li3Cr2PuSe6", "space_group": "C2/m", "property": "effective masses", "method": {"name": "r²SCAN without spin–orbit coupling or phonons, as the bare bands' conductivity masses, averaged over each edge's carriers at 300 K", "program": "The DFT code and BoltzTraP2 26.3.1", "known_error": "We have no test on magnets or on f bands, whose masses depend strongly on the functional."}, "notes": ["A carrier's mass is the harmonic mean over directions.", "The distance to the next band is the least at one k-point, among the states within 0.1 eV of the edge.", "A density-of-states mass is that of one band with both spins which would hold as many carriers.", "The moments are held in their order, which a real crystal may have lost at 300 K. Another order, even of nearly the same energy, can halve or double a heavy mass.", "In reality an actinide's 5f bands are much changed by spin–orbit coupling and by correlation, which are left out, so the figures for any edge that is made of them are only a rough guide.", "Coordinates of k are in the reciprocal axes of the conventional cell.", "The remaining notes are on the crystal's structure and ground state.", "A partly filled 5f shell has several states in r²SCAN, and a calculation can end in one that is up to 0.1 eV per atom above the lowest, with another gap and another ranking of the magnetic orders.", "r²SCAN puts the filled 5f levels of plutonium too high and the empty ones too low, so the real gap may be much wider than r²SCAN's.", "With spin–orbit coupling a gap in r²SCAN is usually too narrow, so it needn't be nearer the real one than the gap without.", "r²SCAN can choose the wrong magnetic order, or give one to a crystal that really has none."], "caution": "Some of these results are doubtful; see the notes after them.", "values": {"electron_mass_mₑ": 1.3, "electron_masses_by_direction_mₑ": {"along [101]": 0.83, "along b": 1.4, "at 2° from [10−1]": 2.6}, "electron_density_of_states_mass_mₑ": 1.3, "effective_density_of_conduction_states_at_300_K_per_cm3": 3.9e+19, "conduction_bottom_at": "zone-boundary point k = (0, 1, 0.5)", "distance_to_the_next_conduction_band_of_its_spin_eV": 0.03, "distance_to_the_conduction_bottom_of_the_other_spin_eV": 0.8, "hole_mass_mₑ": 1.9, "hole_masses_by_direction_mₑ": {"at 7° from [10−1]": 1.2, "at 9° from [101]": 1.9, "along b": 4.0}, "hole_density_of_states_mass_mₑ": 1.5, "effective_density_of_valence_states_at_300_K_per_cm3": 4.7e+19, "valence_top_at": "Γ", "distance_to_the_next_valence_band_of_its_spin_eV": 0.43, "distance_to_the_valence_top_of_the_other_spin_eV": 1.17}, "structure": {"cell": {"a": 6.604, "b": 11.471, "c": 6.805, "beta": 109.05}, "sites": [["Li", "2a", 0, 0, 0], ["Li", "4g", 0, 0.3355, 0], ["Cr", "4h", 0, 0.1669, 0.5], ["Pu", "2d", 0, 0.5, 0.5], ["Se", "4i", 0.2147, 0, 0.7402], ["Se", "8j", 0.239, 0.183, 0.2652]], "relaxed_in": "r²SCAN", "starting_structure": "a calculated one from the Alexandria database"}, "ground_state": {"method": "r²SCAN", "program": "dft", "energy_above_hull_meV_per_atom": 34, "magnetic_order": "ferromagnetic"}, "notes_on_the_results": {"notes": ["Spin–orbit coupling, which is left out, takes much of r²SCAN's gap, so the real masses may be far from these, and even several times lighter.", "The gap of these bands, 0.22 eV, is well under HSE06's, 1.19, so their edges may be other states than the real ones, or have other shapes.", "The real crystal may be a metal, without these band edges.", "The remaining notes are on the crystal's structure and ground state.", "The ground state's moments on plutonium are the spins alone, without the orbital moments that spin–orbit coupling brings. The real moments on plutonium, and their order, may be quite different, or they may vanish."]}, "run_times": {"this_property": ["r²SCAN single point with band energies, 7 runs (12 atoms, 192 k-points, spin-polarised): from 61 s (bands at 75 k-points) to 3.3 min (bands at 320 k-points) on 16 vCPUs (Intel Xeon), summing to 14 min.", "BoltzTraP2, band interpolation and Boltzmann transport (12 atoms, 7 bands, 600 irreducible k-points): 34 s on 4 vCPUs (AMD EPYC).", "Together these used 3.8 vCPU-hours."]}}